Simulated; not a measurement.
{"formula": "Ba2AuSe", "space_group": "Cmcm", "property": "plasma frequency and Fermi velocity", "method": {"name": "r²SCAN+rVV10", "program": "The DFT code and BoltzTraP2 26.3.1", "known_error": "In our tests on 28 metals, its plasma frequencies missed the measured ones by 13% in the median and were mostly too high, most of all in the magnets Fe and FeSn, at 1.7 and 2.6 times the measured."}, "notes": ["BoltzTraP2 interpolated the bands from 371 irreducible k-points. The sums over the Fermi surface are at 300 K, without spin–orbit coupling. The plasma frequency is Drude's, unscreened. All electrons are taken to have one mean free path λ, which isn't calculated. Correlations that make electrons heavier are left out."], "values": {"plasma_frequency_eV": 2.62, "rms_fermi_velocity_1e5_m_per_s": 3.67, "resistivity_times_mean_free_path_1e-16_ohm_m2": 29.8, "lowest_plasma_frequency_eV": 0.95, "highest_plasma_frequency_eV": 3.36, "resistivity_times_mean_free_path_along_best_axis_1e-16_ohm_m2": 19.5, "resistivity_times_mean_free_path_along_worst_axis_1e-16_ohm_m2": 171}, "structure": {"cell": {"a": 4.559, "b": 25.678, "c": 4.761}, "sites": [["Ba", "4c", 0, 0.0632, 0.25], ["Ba", "4c", 0, 0.3157, 0.25], ["Au", "4c", 0, 0.4629, 0.25], ["Se", "4c", 0, 0.1891, 0.25]], "relaxed_in": "r²SCAN+rVV10", "starting_structure": "a calculated one from the Alexandria database"}, "ground_state": {"method": "r²SCAN+rVV10", "program": "dft", "energy_above_hull_meV_per_atom": 56, "magnetic_order": "none"}, "notes_on_the_results": {"notes": ["The plasma frequency is 3.36 eV along c, 2.91 along a and 0.95 along b, with a root mean square of 2.62. On their own k-mesh, these sums have 0.68 states per eV and atom at the Fermi level.", "The resistivity times λ is 19.5 × 10⁻¹⁶ Ω m² along c, 23.0 along a and 171 along b, with a harmonic mean of 29.8."]}, "run_times": {"this_property": ["r²SCAN+rVV10 single point with band energies, 5 runs (8 atoms, 160 k-points): from 12 s (bands at 144 k-points) to 34 s (bands at 68 k-points) on 16 vCPUs (AMD EPYC), summing to 92 s.", "BoltzTraP2, band interpolation and Boltzmann transport, 3 runs (8 atoms, 4 bands): from 3 s (68 irreducible k-points) to 4 s (371 irreducible k-points) on 4 vCPUs (AMD EPYC), summing to 10 s.", "Together these used 25 vCPU-minutes."]}}